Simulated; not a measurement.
{"material": "amorphous SiO₂/largely crystalline HfO₂ with an oxide layer of 50% Ag and 50% Sn", "family": "dipole layers between amorphous silica and largely crystalline hafnia", "design": {"dopant": "Ag", "codopant": "Sn", "share": 50}, "added_cations_1e14_per_cm2": {"Ag": 3.63, "Sn": 3.63}, "method": "Learned potentials made this structure. NEP89 quenched the two films, and PET-MAD relaxed them, and then, with every mass set to 25 u, melted the middle of the stack at 5000 K, held it at 3200 K for 4.5 ps, cooled it to 1400 K in 9 ps and then to 100 K, and relaxed it. r²SCAN at 500 eV (PAW, Γ point, dipole correction) then relaxed it for up to 12 steps, towards 0.12 eV/Å. Atoms tagged 0 stayed where the potentials put them, and those tagged 2 moved as one body. The undoped stacks' and crystalline oxides' values were calculated beforehand in the DFT code, with the same PAW files. A threshold shift is the vacuum step of a blank, which is the same stack with a layer of HfO₂, less this stack's.", "check_against_measurements": "This method missed its check: for six elements, differences between mean shifts were 0.32 V off, where 0.25 was allowed and predicting no change gives 0.44. That supports a large change's direction, and not its size. The other quantities are unchecked. No measured shift was compared for Ag. No measured shift was compared for Sn.", "limits": "There is no silicon channel, gate metal or fixed charge, and the layer was put at the interface by hand. The potentials have no explicit long-range electrostatics. PET-MAD's energies favour large dipoles more than r²SCAN's do, so it probably exaggerates differences between layers. The slab's free faces can set its gap. The melt's height is fixed by an assumed volume for each oxide, which the added thickness mostly repeats.", "note": "This is one small glass. Its step scatters from glass to glass by 0.6 to 1.2 V, depending on the layer, so only the mean of many is a prediction. A state's shares are as the DFT code divides it among the atoms, and another division would give other shares.", "zero_of_the_shifts": "The blank only adds HfO₂ to HfO₂, which should shift nothing, yet its vacuum step lies 0.26 ± 0.05 V from that of the stack with no layer, for an unknown cause. So the zero of these shifts is unsure by about that much, and those from the blank were mostly more negative than the measured ones.", "threshold_shift_of_all_cells_V": {"mean": -0.548, "standard_error": 0.089, "cells": 108, "mean_from_the_stack_with_no_layer": -0.274}, "left_out_of_the_mean_because": "the gap was under 0.2 eV", "r2SCAN": {"vacuum_step_hafnia_less_silica_eV": -2.426, "slab_gap_eV": 0.191, "highest_filled_state_shares": {"O": 0.93, "Si": 0.07, "Hf": 0.0, "Ag": 0.0, "Sn": 0.0}, "lowest_empty_state_shares": {"O": 0.5, "Si": 0.04, "Hf": 0.03, "Ag": 0.14, "Sn": 0.29}, "threshold_shift_V": 0.867, "largest_force_left_eV_per_angstrom": 0.118, "dopants": {"Ag": {"effective_coordination_number": 4.14, "oxygen_bond_angstrom": 2.415, "share_of_its_oxygens_on_Si": 0.56, "share_of_its_oxygens_on_Hf": 0.5}, "Sn": {"effective_coordination_number": 4.86, "oxygen_bond_angstrom": 2.003, "share_of_its_oxygens_on_Si": 0.59, "share_of_its_oxygens_on_Hf": 0.53}}, "Si_O_Si_bridges": 39, "oxygens_on_one_Si": 18, "O_O_bonds": 0}, "structure_from_the_learned_potentials": {"cell_angstrom": [10.5, 10.5, 29.0], "elements": "O O Si O O O O Si Si O O Si O O O Si O O Si Si Si O O Si O O O Si O O Si Si O O O O O Si Si O O O Si Si O O Si O O Si O O O O O O O O O Si O Si Si O O O O Si Si O O Si O Hf O Hf O Hf Hf O O Hf Hf O O O O Hf O O O O O O O Hf O Hf O Hf O Hf O O Hf O O Hf O O O Hf O Hf O O O O O Hf O O O Hf O O O O Hf Hf O Hf Hf Hf O O O Hf O O O O O Hf O O O Ag O O O Ag Sn O Ag Sn Sn O O Ag O Sn", "tags": "011101000101001110010010000011001100010010101110111010100001101011110111112211121121222211222112111112122111222222221111121112121221121222211222111111111111111111", "positions_angstrom": [[2.293, 9.936, 7.273], [7.772, 0.678, 10.257], [5.926, 6.466, 12.482], [2.63, 5.531, 10.821], [10.026, 10.475, 7.478], [9.516, 4.471, 12.53], [7.614, 9.796, 6.169], [3.198, 8.731, 6.678], [0.568, 2.601, 8.746], [10.03, 1.426, 15.409], [9.346, 1.275, 5.381], [4.159, 0.278, 11.878], [1.461, 1.271, 8.754], [9.196, 4.045, 5.512], [9.339, 9.151, 15.085], [6.996, 6.594, 9.695], [6.91, 5.118, 12.706], [6.15, 9.936, 8.325], [1.002, 10.329, 8.172], [8.291, 8.993, 16.333], [3.392, 6.002, 7.554], [3.493, 7.612, 7.831], [10.017, 6.639, 14.82], [0.441, 7.893, 5.878], [5.853, 1.203, 6.363], [0.282, 7.858, 7.52], [1.754, 5.787, 7.621], [6.083, 5.442, 6.82], [7.978, 5.336, 10.308], [5.141, 0.292, 10.596], [0.398, 6.431, 8.33], [9.341, 2.633, 6.302], [5.782, 6.597, 10.873], [6.776, 5.555, 15.591], [2.081, 8.043, 5.606], [0.166, 2.857, 7.204], [4.703, 9.292, 6.196], [2.894, 4.267, 9.794], [6.062, 10.117, 6.708], [10.09, 9.16, 5.297], [2.472, 7.455, 14.547], [6.029, 2.026, 8.824], [3.348, 6.107, 14.36], [9.2, 10.286, 6.073], [0.815, 9.594, 9.65], [3.46, 3.062, 10.634], [1.452, 9.498, 11.122], [9.614, 5.577, 7.734], [9.718, 2.429, 9.65], [5.387, 4.842, 16.019], [1.379, 3.849, 9.335], [6.267, 6.156, 8.263], [4.471, 6.18, 13.184], [4.55, 5.86, 6.353], [2.567, 0.139, 11.484], [10.116, 6.56, 5.366], [7.469, 5.895, 6.047], [5.995, 3.833, 6.824], [8.076, 2.392, 7.281], [6.313, 0.541, 9.512], [6.708, 7.682, 13.212], [9.087, 5.544, 6.158], [8.81, 1.806, 10.818], [3.85, 4.76, 8.524], [2.268, 8.099, 11.169], [0.783, 6.604, 12.556], [7.822, 7.915, 9.604], [1.54, 6.663, 11.097], [6.465, 2.39, 7.306], [7.789, 2.975, 11.453], [0.432, 6.595, 9.915], [8.109, 4.588, 11.715], [6.582, 4.325, 20.019], [9.588, 2.676, 16.845], [4.696, 0.493, 21.694], [8.188, 1.754, 23.273], [1.15, 9.832, 17.57], [1.062, 5.6, 19.652], [0.719, 8.192, 14.125], [6.434, 2.906, 23.702], [4.829, 9.241, 17.74], [4.813, 8.544, 19.522], [9.934, 4.34, 22.17], [7.589, 2.777, 16.472], [4.696, 5.742, 21.688], [9.941, 0.464, 23.647], [1.185, 0.498, 21.689], [4.69, 7.002, 23.27], [5.694, 0.726, 14.908], [4.132, 5.829, 15.762], [9.944, 8.155, 23.7], [8.192, 8.47, 21.886], [4.693, 8.469, 21.881], [8.132, 10.15, 17.494], [8.732, 2.124, 18.799], [4.689, 1.754, 23.273], [8.421, 4.924, 17.946], [4.778, 5.371, 19.506], [0.891, 2.191, 17.599], [7.001, 3.168, 18.341], [6.755, 9.124, 15.737], [1.186, 1.755, 23.271], [4.598, 9.562, 12.853], [1.185, 3.222, 21.88], [1.188, 7.005, 23.266], [2.865, 9.237, 20.021], [6.176, 1.374, 18.503], [9.818, 0.34, 13.704], [6.445, 0.464, 23.644], [4.688, 3.216, 21.878], [2.938, 5.713, 23.632], [9.941, 9.592, 22.173], [8.184, 5.748, 21.689], [2.937, 4.335, 22.167], [8.186, 3.221, 21.882], [1.18, 5.746, 21.686], [5.168, 3.522, 15.096], [2.876, 4.588, 19.988], [8.543, 7.583, 17.118], [5.663, 0.224, 16.92], [6.563, 9.624, 20.06], [2.938, 8.152, 23.698], [9.884, 4.285, 15.606], [1.625, 0.79, 16.282], [9.96, 7.17, 19.849], [6.439, 5.713, 23.646], [9.924, 4.563, 20.04], [6.438, 8.154, 23.703], [1.034, 8.754, 19.16], [6.444, 9.588, 22.175], [8.196, 0.497, 21.691], [8.147, 0.249, 19.463], [8.29, 6.142, 19.655], [6.437, 4.339, 22.172], [4.364, 1.668, 12.711], [9.936, 2.906, 23.7], [2.938, 0.463, 23.64], [8.19, 7.002, 23.274], [2.937, 2.904, 23.698], [3.712, 0.983, 16.51], [9.874, 9.842, 19.955], [1.191, 8.472, 21.876], [9.935, 5.714, 23.642], [2.942, 9.588, 22.173], [7.889, 0.18, 13.357], [2.278, 4.858, 14.107], [0.333, 9.374, 12.382], [7.271, 2.556, 14.091], [2.118, 2.085, 14.635], [5.375, 4.457, 17.646], [3.852, 6.929, 19.001], [5.533, 3.264, 11.087], [0.324, 5.04, 13.86], [9.846, 1.442, 12.032], [1.934, 2.619, 12.294], [8.624, 5.85, 16.147], [6.341, 9.534, 13.776], [1.365, 6.975, 18.32], [6.363, 6.904, 19.578], [1.034, 1.639, 19.733], [1.172, 10.043, 14.692], [4.07, 1.942, 14.665]]}, "structure_after_r2SCAN": {"cell_angstrom": [10.5, 10.5, 29.0], "elements": "O O Si O O O O Si Si O O Si O O O Si O O Si Si Si O O Si O O O Si O O Si Si O O O O O Si Si O O O Si Si O O Si O O Si O O O O O O O O O Si O Si Si O O O O Si Si O O Si O Hf O Hf O Hf Hf O O Hf Hf O O O O Hf O O O O O O O Hf O Hf O Hf O Hf O O Hf O O Hf O O O Hf O Hf O O O O O Hf O O O Hf O O O O Hf Hf O Hf Hf Hf O O O Hf O O O O O Hf O O O Ag O O O Ag Sn O Ag Sn Sn O O Ag O Sn", "tags": "011101000101001110010010000011001100010010101110111010100001101011110111112211121121222211222112111112122111222222221111121112121221121222211222111111111111111111", "positions_angstrom": [[2.293, 9.936, 7.273], [7.826, 0.621, 10.192], [5.997, 6.283, 12.417], [2.712, 5.431, 10.817], [10.026, 10.475, 7.478], [9.664, 4.436, 12.266], [7.614, 9.796, 6.169], [3.198, 8.731, 6.678], [0.568, 2.601, 8.746], [10.178, 1.121, 15.278], [9.346, 1.275, 5.381], [4.204, 0.148, 11.794], [1.461, 1.271, 8.754], [9.196, 4.045, 5.512], [9.489, 8.875, 14.9], [7.024, 6.539, 9.685], [7.03, 4.982, 12.636], [6.15, 9.936, 8.325], [1.002, 10.329, 8.172], [8.408, 8.694, 16.108], [3.392, 6.002, 7.554], [3.493, 7.612, 7.831], [10.178, 6.368, 14.695], [0.441, 7.893, 5.878], [5.853, 1.203, 6.363], [0.282, 7.858, 7.52], [1.754, 5.787, 7.621], [6.083, 5.442, 6.82], [7.953, 5.169, 10.174], [5.207, 0.213, 10.554], [0.398, 6.431, 8.33], [9.341, 2.633, 6.302], [5.774, 6.398, 10.831], [6.865, 5.35, 15.422], [2.081, 8.043, 5.606], [0.166, 2.857, 7.204], [4.703, 9.292, 6.196], [2.923, 4.195, 9.762], [6.062, 10.117, 6.708], [10.09, 9.16, 5.297], [2.591, 7.264, 14.548], [6.029, 2.026, 8.824], [3.444, 5.914, 14.325], [9.2, 10.286, 6.073], [0.832, 9.546, 9.609], [3.482, 2.955, 10.559], [1.526, 9.378, 11.036], [9.614, 5.577, 7.734], [9.719, 2.434, 9.632], [5.503, 4.596, 15.829], [1.389, 3.835, 9.333], [6.267, 6.156, 8.263], [4.574, 5.994, 13.166], [4.55, 5.86, 6.353], [2.613, 0.035, 11.41], [10.116, 6.56, 5.366], [7.469, 5.895, 6.047], [5.995, 3.833, 6.824], [8.076, 2.392, 7.281], [6.354, 0.533, 9.483], [6.796, 7.503, 13.109], [9.087, 5.544, 6.158], [8.868, 1.717, 10.78], [3.85, 4.76, 8.524], [2.388, 8.009, 11.031], [0.952, 6.486, 12.498], [7.828, 7.85, 9.766], [1.644, 6.582, 11.023], [6.465, 2.39, 7.306], [7.86, 2.846, 11.478], [0.473, 6.545, 9.914], [8.19, 4.479, 11.589], [6.812, 4.004, 19.739], [9.73, 2.438, 16.628], [4.918, 0.135, 21.386], [8.41, 1.397, 22.965], [1.323, 9.557, 17.345], [1.281, 5.242, 19.332], [0.847, 7.974, 14.042], [6.656, 2.548, 23.394], [4.983, 8.934, 17.45], [5.026, 8.197, 19.21], [10.156, 3.983, 21.863], [7.713, 2.411, 16.232], [4.917, 5.385, 21.381], [10.163, 0.107, 23.339], [1.406, 0.141, 21.382], [4.912, 6.645, 22.962], [5.804, 0.518, 14.713], [4.227, 5.573, 15.715], [10.165, 7.798, 23.392], [8.413, 8.113, 21.579], [4.914, 8.112, 21.574], [8.316, 9.843, 17.263], [8.89, 1.804, 18.559], [4.91, 1.397, 22.965], [8.653, 4.56, 17.639], [4.985, 5.042, 19.223], [1.047, 2.016, 17.381], [7.149, 2.8, 18.092], [6.89, 8.906, 15.51], [1.407, 1.398, 22.964], [4.642, 9.41, 12.743], [1.407, 2.865, 21.572], [1.409, 6.648, 22.959], [3.086, 8.879, 19.73], [6.315, 1.043, 18.307], [9.935, 0.099, 13.534], [6.666, 0.107, 23.337], [4.91, 2.859, 21.57], [3.159, 5.355, 23.324], [10.162, 9.235, 21.866], [8.405, 5.391, 21.382], [3.158, 3.978, 21.86], [8.407, 2.864, 21.574], [1.401, 5.388, 21.379], [5.286, 3.329, 14.853], [3.095, 4.248, 19.702], [8.621, 7.271, 16.88], [5.811, -0.052, 16.69], [6.774, 9.273, 19.764], [3.16, 7.795, 23.39], [9.949, 3.96, 15.269], [1.751, 0.562, 16.082], [10.173, 6.805, 19.55], [6.66, 5.356, 23.338], [10.141, 4.215, 19.733], [6.66, 7.797, 23.396], [1.244, 8.407, 18.877], [6.665, 9.231, 21.868], [8.418, 0.14, 21.384], [8.36, -0.083, 19.198], [8.498, 5.79, 19.349], [6.658, 3.982, 21.865], [4.409, 1.545, 12.597], [10.157, 2.549, 23.392], [3.16, 0.106, 23.333], [8.411, 6.645, 22.966], [3.159, 2.547, 23.39], [3.847, 0.752, 16.343], [10.084, 9.493, 19.674], [1.412, 8.115, 21.568], [10.156, 5.357, 23.334], [3.163, 9.231, 21.865], [8.015, -0.037, 13.185], [2.396, 4.666, 14.043], [0.428, 9.176, 12.274], [7.387, 2.355, 13.877], [2.225, 1.905, 14.496], [5.546, 4.092, 17.414], [4.077, 6.582, 18.667], [5.549, 3.271, 11.068], [0.475, 4.81, 13.65], [9.957, 1.299, 11.933], [1.945, 2.444, 12.185], [8.74, 5.557, 15.873], [6.441, 9.364, 13.554], [1.582, 6.646, 18.028], [6.574, 6.559, 19.293], [1.296, 1.279, 19.429], [1.334, 9.842, 14.505], [4.178, 1.75, 14.536]]}, "run_times": ["melt and quench of 2 cells with the learned potential PET-MAD, 64 runs (162 atoms): 2,588 to 4,811 s each on 4 vCPUs (AMD EPYC, Intel Xeon).", "r²SCAN relaxation, 127 runs (162 atoms): 123 to 1,212 s each on 16 vCPUs (AMD EPYC, Intel Xeon).", "HSE06 single point, 3 runs (162 atoms): 427 to 565 s each on 16 vCPUs (AMD EPYC)."]}